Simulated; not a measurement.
{"formula": "CoRh4Pt5", "space_group": "Pmmm", "property": "relaxed structure and formation energy", "method": {"name": "r²SCAN", "program": "dft", "known_error": "On magnetic metals in our tests, it missed measured formation enthalpies by 0.08 eV per atom and volumes by 2% on average. Its competing phases and elements may have used any of our builds. Put on one zero, their energies agreed within 0.13 meV per atom in nine of ten, but about one magnetic run in fifty ended in another state."}, "notes": ["A learned potential took the relaxation's first steps, and DFT finished it. No distortion of lower symmetry was looked for, except any that an order of spins or orbitals brings, so the crystal may be unstable against one.", "The values with spin–orbit coupling rest on a further run, with no atom moved and the spins started along c. All the others leave it out.", "The hull is built from a list of measured and predicted phases of these elements, in the same method. Most of those were relaxed by a learned potential and then loosely by DFT, which in a few left the potential's cell as it was.", "In our tests the cohesive energies of 22 transition metals missed by 0.4 eV per atom on average, and a compound carries its elements' errors in proportion.", "The states at the Fermi level are averaged over about 0.1 eV.", "A label such as Rh1 counts that element's sites, in the structure's order.", "The formation energy is relative to ferromagnetic fcc Co (lower in r²SCAN than its usual form), fcc Rh and fcc Pt.", "Our list of phases has no other structure of this formula, so none was compared.", "r²SCAN puts the magnetic metals Cr, Fe and Co too low in energy beside many of their compounds, so one that has been made can seem unstable, most of all where that element is among its competing phases. In our tests, the formation energies of CoSb, Co₂P, Zr₂Co, HfCo₂, FeGe, FeSi and Cr₃Si lay about 0.1 to 0.2 eV per atom above measured ones, but those of Pt's alloys with Cr or Fe (CrPt₃, FePt, FePt₃ and Fe₃Pt) lay about as far below.", "The magnetic orders were compared without spin–orbit coupling, which is strong on Rh, and can change which is lowest.", "r²SCAN can give a metal moments that are too large, or that the real one lacks, and can choose the wrong order."], "values": {"formation_energy_eV_per_atom": -0.042, "energy_above_hull_meV_per_atom": 27, "cohesive_energy_eV_per_atom": 5.53, "band_gap_eV": 0.0, "states_at_fermi_level_per_eV_per_atom": 1.38, "unenhanced_sommerfeld_coefficient_mJ_per_K2_per_mol_of_atoms": 3.25, "density_g_per_cm3": 16.73, "volume_Å3_per_atom": 14.35, "magnetic_order": "antiferromagnetic", "kind_of_order_is_decided_in_this_method": true, "net_moment_μB_per_formula_unit": 0.0, "formation_energy_with_spin_orbit_eV_per_atom": -0.046, "band_gap_with_spin_orbit_eV": 0.0, "states_at_fermi_level_with_spin_orbit_per_eV_per_atom": 1.34, "dimensions_of_bonding": 3, "is_polar": false, "nearest_neighbours_Å": {"Pt–Pt": 2.63, "Co–Rh": 2.69, "Rh–Rh": 2.72}, "neighbours": {"Co": "2 Rh at 2.69 Å, 8 Pt at 2.71 Å and 2 Co at 2.72 Å [cuboctahedron]", "Rh1": "1 Co at 2.69 Å, 3 Rh (2 at 2.72 and 1 at 2.75 Å) and 8 Pt (4 at 2.73 and 4 at 2.74 Å) [cuboctahedron]", "Rh2": "4 Rh (2 at 2.72, 1 at 2.74 and 1 at 2.75 Å) and 8 Pt (4 at 2.73 and 4 at 2.75 Å) [cuboctahedron]", "Pt1": "4 Pt (2 at 2.72 and 2 at 2.76 Å) and 8 Rh at 2.73 Å [cuboctahedron]", "Pt2": "4 Pt (1 at 2.63, 2 at 2.72 and 1 at 2.74 Å), 4 Co at 2.71 Å and 4 Rh at 2.74 Å [cuboctahedron]", "Pt3": "4 Pt (2 at 2.72, 1 at 2.74 and 1 at 2.76 Å) and 8 Rh (4 at 2.73 and 4 at 2.75 Å) [cuboctahedron]"}, "lowest_mixture_of_other_formulas": [{"formula": "Rh3Pt", "space_group": "I4/mmm", "share_of_atoms": 0.509, "formation_energy_eV_per_atom": -0.023, "structure_is_from": "the Materials Project"}, {"formula": "Co2Pt7", "space_group": "Fmmm", "share_of_atoms": 0.409, "formation_energy_eV_per_atom": -0.123, "structure_is_by_analogy": true}, {"formula": "CoRh2Pt6", "space_group": "Fmmm", "share_of_atoms": 0.082, "formation_energy_eV_per_atom": -0.078, "structure_is_by_analogy": true}], "energy_above_that_mixture_meV_per_atom": 27}, "structure": {"cell": {"a": 2.723, "b": 3.869, "c": 13.623}, "sites": [["Co", "1a", 0, 0, 0], ["Rh", "2q", 0, 0, 0.1973], ["Rh", "2q", 0, 0, 0.3994], ["Pt", "1h", 0.5, 0.5, 0.5], ["Pt", "2t", 0.5, 0.5, 0.0964], ["Pt", "2t", 0.5, 0.5, 0.2972]], "relaxed_in": "r²SCAN", "before_relaxation": {"source": "a calculated one from the Alexandria database", "space_group": "Pmmm", "cell": {"a": 2.75, "b": 3.878, "c": 13.745}, "sites": [["Co", "1a", 0, 0, 0], ["Rh", "2q", 0, 0, 0.1966], ["Rh", "2q", 0, 0, 0.399], ["Pt", "1h", 0.5, 0.5, 0.5], ["Pt", "2t", 0.5, 0.5, 0.0955], ["Pt", "2t", 0.5, 0.5, 0.2969]]}}, "run_times": {"relaxation_and_ground_state": ["The learned potential PET-OMat, first guess at the structure, which DFT may not use (10 atoms): 7 s on 4 vCPUs (AMD EPYC).", "r²SCAN single point, 6 runs (10 atoms): from 14 s (280 k-points, light settings) to 44 s (280 k-points, spin-polarised, light settings) on 4 vCPUs (AMD EPYC), summing to 2.9 min.", "r²SCAN single point, 14 runs (spin-polarised): from 17 s (20 atoms, 160 k-points, light settings) to 73 s (40 atoms, 84 k-points, light settings) on 16 vCPUs, summing to 8.4 min.", "r²SCAN relaxation, 5 runs (spin-polarised): from 24 s (10 atoms, 252 k-points, 5 steps) to 1.7 min (20 atoms, 308 k-points, 4 steps) on 16 vCPUs (AMD EPYC), summing to 4.2 min.", "r²SCAN single point with band energies (20 atoms, 308 k-points, bands at 170 k-points, spin-polarised): 2.2 min on 16 vCPUs (AMD EPYC).", "r²SCAN single point with density of states (20 atoms, 90 k-points, 720-point k-mesh for the density of states, spin-polarised): 51 s on 16 vCPUs (Intel Xeon).", "r²SCAN+SOC single point with density of states (20 atoms, 90 k-points, 720-point k-mesh for the density of states): 4.6 min on 16 vCPUs (AMD EPYC).", "Together these used 5.6 vCPU-hours."]}}